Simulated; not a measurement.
{"formula": "La2PdAs", "space_group": "Cmcm", "property": "electric field gradients and quadrupole couplings", "method": {"name": "r²SCAN+rVV10", "program": "dft", "known_error": "In our tests on 74 crystals, 83 quadrupole couplings of various elements lay typically 10% from the measured ones, and within 25% four times in five, though small ones can be far off."}, "notes": ["The gradients are for atoms at rest. Vzz is the tensor's principal value of largest size. A coupling is the size of eQVzz/h, for the isotope's tabulated quadrupole moment Q (Stone, IAEA, INDC(NDS)-0833, 2021). A site's number counts its element's sites in the structure's order."], "caution": "Some of these results are doubtful; see the notes after them.", "structure": {"cell": {"a": 4.178, "b": 24.14, "c": 4.387}, "sites": [["La", "4c", 0, 0.0642, 0.25], ["La", "4c", 0, 0.3134, 0.25], ["Pd", "4c", 0, 0.4615, 0.25], ["As", "4c", 0, 0.1872, 0.25]], "relaxed_in": "r²SCAN+rVV10", "starting_structure": "a calculated one from the Alexandria database"}, "values": {"sites": {"La1": {"Vzz_1e21_V_per_m2": -4.89, "asymmetry": 0.94, "isotope": "139La", "quadrupole_coupling_size_MHz": 24.4, "highest_NQR_line_MHz": 4.73}, "La2": {"Vzz_1e21_V_per_m2": 9.44, "asymmetry": 0.14, "isotope": "139La", "quadrupole_coupling_size_MHz": 47.0, "highest_NQR_line_MHz": 10.1}, "Pd": {"Vzz_1e21_V_per_m2": null}, "As": {"Vzz_1e21_V_per_m2": 1.12, "asymmetry": 0.68, "Vzz_axis": "along b (towards a neighbouring La)", "isotope": "75As", "quadrupole_coupling_size_MHz": 8.39, "highest_NQR_line_MHz": 4.51}}}, "ground_state": {"method": "r²SCAN+rVV10", "program": "dft", "energy_above_hull_meV_per_atom": 59, "magnetic_order": "none"}, "notes_on_the_results": {"notes": ["In 10²¹ V/m², Vzz comes out as +8.97 (asymmetry 0.47) at Pd. That isn't given as a value, since it's what is left of large parts that cancel, on which our codes have disagreed.", "By Löwdin's projections, As's p orbital along the axis of Vzz holds 1.28 electrons, and the two across it 1.32 each on average. These counts move charge from anions to cations, so they compare only between sites with like neighbours, and to about 0.03 electron. In our tests an imbalance of under 0.2 electron followed the gradient poorly.", "At La1 and La2, a coarser mesh of k-points may change the gradient by up to a quarter, or by 0.04 × 10²¹ V/m² where it is small.", "Where the asymmetry is near 1, Vzz's sign and axis say little."]}, "run_times": {"this_property": ["r²SCAN+rVV10 single point with electric field gradients, 2 runs (8 atoms): 21 s (810 k-points) and 23 s (1,760 k-points) on 16 vCPUs (AMD EPYC).", "r²SCAN+rVV10 single point (8 atoms, 480 k-points): 14 s on 16 vCPUs (AMD EPYC).", "Together these used 15 vCPU-minutes."]}}